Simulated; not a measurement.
{"formula": "Li3(NH3)12AsSe4", "space_group": "I-43m", "property": "effective masses", "method": {"name": "r²SCAN+rVV10 without spin–orbit coupling or phonons, as the bare bands' conductivity masses, averaged over each edge's carriers at 300 K", "program": "The DFT code and BoltzTraP2 26.3.1"}, "notes": ["The distance to the next band is the least at one k-point, among the states within 0.1 eV of the edge.", "A density-of-states mass gives the effective density of states at 300 K, and can lie under the conductivity mass where a band isn't parabolic.", "Spin–orbit coupling splits a degenerate valence top, and in our tests on nine cubic crystals made the holes' density-of-states mass 1.8 times lighter.", "Values are capped at 50 mₑ. A heavier mass is only rough, and the interpolation's noise can make it far too light.", "The remaining notes are on the crystal's structure and ground state.", "In a crystal of molecules, the gap in r²SCAN+rVV10 was typically 35 to 45% narrower than by G₀W₀ in our tests."], "values": {"electron_mass_mₑ": 15, "electron_density_of_states_mass_mₑ": 8.7, "effective_density_of_conduction_states_at_300_K_per_cm3": 6.5e+20, "conduction_bottom_at": "P", "distance_to_the_next_conduction_band_eV": 1.21, "hole_mass_mₑ": "over 50", "hole_density_of_states_mass_mₑ": 44, "effective_density_of_valence_states_at_300_K_per_cm3": 7.4e+21, "valence_top_at": "P", "distance_to_the_next_valence_band_eV": 0.0}, "structure": {"cell": {"a": 10.242}, "sites": [["Li", "6b", 0, 0.5, 0.5], ["As", "2a", 0, 0, 0], ["N", "24g", 0.1203, 0.1203, 0.3867], ["H", "24g", 0.0918, 0.0918, 0.2954], ["H", "48h", 0.1081, 0.2188, 0.3892], ["Se", "8c", 0.3692, 0.3692, 0.3692]], "relaxed_in": "r²SCAN+rVV10", "starting_structure": "a calculated one from the Materials Project"}, "ground_state": {"method": "r²SCAN+rVV10", "program": "dft", "energy_above_hull_meV_per_atom": 0, "magnetic_order": "none"}, "notes_on_the_results": {"notes": ["Holes, whose edge lies at P: 280 mₑ in all directions. Their density-of-states mass, with all bands and valleys, is 44.2 mₑ. Three bands meet at the edge, to within 5 meV."], "on_the_method": {"known_error": "We have no test on crystals of molecules or on bands as narrow as its electrons' and holes', whose masses depend strongly on the functional, and whose real carriers often hop as small polarons."}}, "run_times": {"this_property": ["r²SCAN+rVV10 single point with band energies, 4 runs (56 atoms, 3×3×3 k-mesh): from 11 s (bands at 10 k-points) to 96 s (bands at 320 k-points) on 16 vCPUs (AMD EPYC), summing to 3.6 min.", "BoltzTraP2, band interpolation and Boltzmann transport (56 atoms, 7 bands, 24 irreducible k-points): 3 s on 4 vCPUs (AMD EPYC).", "Together these used 58 vCPU-minutes."]}}